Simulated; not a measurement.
{"formula": "PdAu2Sn2", "space_group": "C2/c", "property": "Bader charges", "method": {"name": "r²SCAN, with Bader's analysis of the density", "program": "our DFT code", "known_error": "In our tests on over 100 crystals, our DFT code's and VASP's mean charges of an element differed by 0.01 e in the median, and by about 0.3 e at most, in perchlorates, where our DFT code's match a calculation with all the electrons."}, "notes": ["A Bader charge is not an oxidation state: in a salt it's usually smaller, and in an alloy it also counts how the atoms share the space.", "Our own script averages the atoms' charges, and gives any maximum of the density on a bond between two like atoms of a non-metal or metalloid to those atoms.", "Electrons between the atoms, as in an electride, count as an atom's unless the density has a maximum there.", "The values leave out spin–orbit coupling."], "structure": {"cell": {"a": 8.973, "b": 6.729, "c": 7.067, "beta": 110.84}, "sites": [["Pd", "4e", 0, 0.2247, 0.25], ["Au", "8f", 0.1117, 0.3821, 0.9495], ["Sn", "8f", 0.1609, 0.0976, 0.6521]], "relaxed_in": "r²SCAN", "starting_structure": "a calculated one from the Alexandria database"}, "values": {"mean_charges_e": {"Pd": -0.46, "Au": -0.46, "Sn": 0.69}, "mean_basin_volumes_Å3": {"Pd": 18.9, "Au": 20.8, "Sn": 19.6}}, "ground_state": {"method": "r²SCAN", "program": "our DFT code", "energy_above_hull_meV_per_atom": 89, "magnetic_order": "none"}, "run_times": {"this_property": ["Our DFT code, r²SCAN single point with Bader charges (10 atoms, 432 k-points): 31 s on 16 vCPUs (Intel Xeon)."]}}